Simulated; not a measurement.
{"formula": "PtAsSe4", "space_group": "C2/m", "property": "orbital make-up of the electronic states", "method": {"name": "r²SCAN+rVV10, with Löwdin's projections of the states", "program": "our DFT code", "known_error": "In our tests on 61 crystals, our DFT code and VASP agreed within 0.05 eV on a centre and 1 point on a share nine times in ten, but another choice of orbitals often changes a share by 10 to 60% of itself, and typically moves a centre by 0.1 eV, or by 0.3 for an early metal's d and 0.7 for a metal's p."}, "notes": ["Our DFT code projects the states on free atoms' orbitals, made orthogonal by Löwdin's method, and our own script averages over energy, so counts and shares are approximate.", "A shell's centre is the mean energy of the middle 80% of its filled states, over all its element's atoms, and its marks are the means around their 10% and 90% points. Its count includes its share of the bonds, so a formally empty shell has one too.", "Energies are from the Fermi level, and states are counted down to −12 eV, or −17 for As 4s, As 4p and Se 4p. A shell may have gaps between its marks, so its centre is a mean and needn't be a level. Weight in a distant band can pull a mark far out, and the centre too.", "Densities of states are of both spins, and are converged to about 5%, except beside narrow peaks and in dips. Those at the Fermi level are averaged over about 0.1 eV, so beside a steep edge they take in its tail.", "The rest of the states lies in shells that aren't named, such as most elements' outer s, or in no orbital, as between the atoms. Most metals' empty p shells aren't projected on, so their neighbours' counts and shares take in part of that weight.", "These states are calculated without spin–orbit coupling, which would split Pt 5d and Se 4p."], "structure": {"cell": {"a": 13.074, "b": 3.637, "c": 6.346, "beta": 118.1}, "sites": [["Pt", "2a", 0, 0, 0], ["As", "2d", 0, 0.5, 0.5], ["Se", "4i", 0.1293, 0, 0.8052], ["Se", "4i", 0.3772, 0, 0.7237]], "relaxed_in": "r²SCAN+rVV10", "starting_structure": "a calculated one from the Alexandria database"}, "values": {"filled_shells": {"Pt 5d": {"electrons_per_atom": 8.4, "centre_eV": -4.48, "lower_mark_eV": -6.1, "upper_mark_eV": -2.3}, "As 4s": {"electrons_per_atom": 1.8, "centre_eV": -11.15, "lower_mark_eV": -15.5, "upper_mark_eV": -3.5}, "As 4p": {"electrons_per_atom": 2.8, "centre_eV": null, "lower_mark_eV": null, "upper_mark_eV": -2.3}, "Se 4p": {"electrons_per_atom": 4.3, "centre_eV": -3.44, "lower_mark_eV": -6.5, "upper_mark_eV": -1.0}}, "states_at_the_fermi_level_per_eV_per_atom": 0.43, "mean_states_per_eV_per_atom_in_ranges_from_the_fermi_level": {"−1.5 to 0 eV": 0.46, "−0.3 to 0 eV": 0.49, "0 to 0.3 eV": 0.42, "0 to 1.5 eV": 0.38}, "shares_at_the_fermi_level_percent": {"Se 4p": 71, "As 4s": 13, "Pt 5d": 10, "As 4p": 2, "the rest": 3}, "states_at_the_fermi_level_per_eV_per_atom_of_its_element": {"Pt 5d": 0.27, "As 4s": 0.34, "As 4p": 0.05, "Se 4p": 0.45}}, "ground_state": {"method": "r²SCAN+rVV10", "program": "our DFT code", "energy_above_hull_meV_per_atom": 48, "magnetic_order": "none"}, "notes_on_the_results": {"notes": ["Part of As 4p lies far down, among the s bands, which pull its lower mark down to −13.1 eV, and can pull its centre too, which comes out at −5.39 eV, so neither is given as a value.", "Within 1.5 eV of the Fermi level the density of states, per eV and atom and averaged over about 0.1 eV, is highest (0.76) at −1.20 eV. Within 1.5 eV of the Fermi level it is lowest (0.065) at −0.50 eV."]}, "run_times": {"this_property": ["Our DFT code, r²SCAN+rVV10 single point with density of states (6 atoms, 700 k-points, 4,332-point k-mesh for the density of states): 48 s on 16 vCPUs (AMD EPYC)."]}}